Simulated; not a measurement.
{"formula": "SrCuIn", "space_group": "C2/m", "property": "electric field gradients and quadrupole couplings", "method": {"name": "r²SCAN", "program": "dft", "known_error": "In our tests on 74 crystals, 83 quadrupole couplings of various elements lay typically 10% from the measured ones, and within 25% four times in five, though small ones can be far off."}, "notes": ["The gradients are for atoms at rest. Vzz is the tensor's principal value of largest size. A coupling is the size of eQVzz/h, for the isotope's tabulated quadrupole moment Q (Stone, IAEA, INDC(NDS)-0833, 2021).", "Spin–orbit coupling is left out, which can move the gradients at and beside In. In our tests it moved some heavy elements' by next to nothing, and Bi's in Bi₂Se₃ by over half."], "caution": "Some of these results are doubtful; see the notes after them.", "structure": {"cell": {"a": 11.384, "b": 4.408, "c": 7.538, "beta": 125.88}, "sites": [["Sr", "4i", 0.0723, 0, 0.3125], ["Cu", "4i", 0.3739, 0, 0.3203], ["In", "4i", 0.2928, 0, 0.8973]], "relaxed_in": "r²SCAN", "starting_structure": "a calculated one from the Alexandria database"}, "values": {"sites": {"Sr": {"Vzz_1e21_V_per_m2": 1.97, "asymmetry": 0.13, "isotope": "87Sr", "quadrupole_coupling_size_MHz": 14.5, "highest_NQR_line_MHz": 2.41}, "Cu": {"Vzz_1e21_V_per_m2": -3.21, "asymmetry": 0.98, "isotope": "63Cu", "quadrupole_coupling_size_MHz": 17.1, "highest_NQR_line_MHz": 9.83}, "In": {"Vzz_1e21_V_per_m2": 8.23, "asymmetry": 0.9, "isotope": "115In", "quadrupole_coupling_size_MHz": 154, "highest_NQR_line_MHz": 23.8}}}, "ground_state": {"method": "r²SCAN", "program": "dft", "energy_above_hull_meV_per_atom": 74, "magnetic_order": "none"}, "notes_on_the_results": {"notes": ["By Löwdin's projections, Cu's d orbitals hold 9.76 electrons, and dxy + dx²−y² − (dxz + dyz)/2 − dz² is +0.01, with z along the axis of Vzz. These counts move charge from anions to cations, so they compare only between sites with like neighbours, and to about 0.03 electron. A positive imbalance makes Vzz more positive, but uneven p orbitals, which aren't counted, often outweigh it.", "At Sr and In, a coarser mesh of k-points may change the gradient by up to a quarter, or by 0.04 × 10²¹ V/m² where it is small.", "Where the asymmetry is near 1, Vzz's sign and axis say little.", "The remaining notes are on the crystal's structure and ground state.", "Another structure of this formula, one built by analogy with a form of SrAuIn, in space group Pnma, lies 7 meV per atom below the crystal."]}, "run_times": {"this_property": ["r²SCAN single point with electric field gradients, 2 runs (6 atoms): 19 s (1,323 k-points) and 29 s (2,673 k-points) on 16 vCPUs (AMD EPYC).", "r²SCAN single point (6 atoms, 648 k-points): 31 s on 4 vCPUs (AMD EPYC).", "Together these used 15 vCPU-minutes."]}}